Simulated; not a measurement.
{"formula": "TiVMoO6", "space_group": "P4_2nm", "property": "dielectric response", "method": {"name": "r²SCAN+U (U = 1.4 eV on Ti, 1 eV on V and 2.7 eV on Mo) finite displacements for the vibrations and the Born charges, by forces and Berry phases, and HSE06 perturbation theory for the electronic permittivity, at 0 K, in its magnetic order", "program": "dft", "known_error": "In our tests of this method on magnetic insulators in which HSE06 gave a value, most of them with a U, the electronic permittivity was typically 5% from the measured one (12 crystals, whose mean errors reached 10%), and the static one typically 7% (15, many measured at room temperature, whose mean errors reached 21%), but no tested crystal had a moment on a 4d or 5d metal."}, "notes": ["Perturbation theory here doesn't take r²SCAN with spin, so the electronic permittivity is HSE06's, on the same structure.", "The indices and the reflectance, at normal incidence, hold well below the gap and above the vibrations, and the polarisability is by Clausius and Mossotti's relation. A single permittivity is a mean over directions, and the single index and the reflectance follow from the mean electronic permittivity. The principal indices are listed lowest first, and the birefringence is their spread.", "Tensors have x along a and y in the plane of a and b, and a Born tensor is that of the atom at its site's listed position, with a row for each direction of the field. An element's sites are numbered in the structure's order.", "The listed frequencies are harmonic, at Γ and transverse, with each degenerate set given once, and a negative one is imaginary. Stability away from Γ wasn't calculated.", "The remaining notes are on the crystal's structure and ground state.", "The gap in r²SCAN+U may be too narrow, but a U on Mo or W can also open a gap in a crystal that is really a metal.", "r²SCAN+U can choose the wrong magnetic order, or give one to a crystal that really has none."], "caution": "Some of these results are doubtful; see the notes after them.", "values": {"static_permittivity": null, "electronic_permittivity": 6.86, "ionic_permittivity": null, "refractive_index": 2.62, "principal_refractive_indices": [2.6, 2.629, 2.629], "birefringence": 0.029, "reflectance_below_the_gap": 0.2, "electronic_polarisability_Å3_per_formula_unit": 15.2, "static_permittivity_tensor": null, "electronic_permittivity_tensor": [[6.91, 0, 0], [0, 6.91, 0], [0, 0, 6.76]], "born_charges_e": [{"site": "Ti", "mean": 6.2, "tensor": [[5.95, 0.1, 0], [0.1, 5.95, 0], [0, 0, 6.7]]}, {"site": "V", "mean": 3.72, "tensor": [[3.93, -1.28, 0], [-1.28, 3.93, 0], [0, 0, 3.3]]}, {"site": "Mo", "mean": 8.92, "tensor": [[9.66, -3.1, 0], [-3.1, 9.66, 0], [0, 0, 7.46]]}, {"site": "O1", "mean": -2.88, "tensor": [[-2.72, -1.36, 0.1], [-1.36, -2.72, 0.1], [0.03, 0.03, -3.2]]}, {"site": "O2", "mean": -2.85, "tensor": [[-2.67, -0.92, 1.61], [-0.92, -2.67, 1.61], [0.59, 0.59, -3.21]]}, {"site": "O3", "mean": -3.7, "tensor": [[-4.38, -3.2, -0.12], [-3.2, -4.38, -0.12], [-0.34, -0.34, -2.32]]}], "infrared_active_frequencies_cm-1": [-247, 115, 161, 231, 249, 275, 294, 321, 328, 354, 355, 369, 379, 433, 477, 479, 504, 539, 560, 590, 679, 758], "permittivity_that_each_adds": null, "other_optical_frequencies_cm-1": [150, 172, 220, 250, 282, 301, 364, 379, 418, 426, 500, 570, 630, 699, 790], "highest_polar_longitudinal_frequency_cm-1": 860}, "structure": {"cell": {"a": 4.593, "c": 9.11}, "sites": [["Ti", "2a", 0, 0, 0], ["V", "2a", 0, 0, 0.3391], ["Mo", "2a", 0, 0, 0.6692], ["O", "4c", 0.1965, 0.1965, 0.8437], ["O", "4c", 0.2014, 0.2014, 0.5073], ["O", "4c", 0.2053, 0.2053, 0.1731]], "relaxed_in": "r²SCAN+U (U = 1.4 eV on Ti, 1 eV on V and 2.7 eV on Mo)", "starting_structure": "a calculated one from the Alexandria database"}, "ground_state": {"method": "r²SCAN+U", "program": "dft", "energy_above_hull_meV_per_atom": 29, "magnetic_order": "antiferromagnetic"}, "notes_on_the_results": {"notes": ["The static permittivity is too unsure to count as a result. A vibration at Γ is imaginary, at 247i cm⁻¹, so in r²SCAN+U the crystal would distort, unless zero-point motion or heat holds it. The ions' response holds only at a minimum. Moving the atoms along the vibration at 247i cm⁻¹ would lower the space group to Cm or Pc, or further, depending on how its components are combined. From the electrons and the real vibrations alone, the static permittivity would be 32.1 in the plane of a and b and 43.6 along c, with a mean of 36.0. That leaves out a polar vibration that came out imaginary or at zero, so a real crystal's value may be far higher for a field along that vibration's dipole.", "The lowest optical vibration's kinetic energy is 70% O, 18% Mo and 12% Ti, and the highest one's 98% O.", "By site, the lowest vibration's kinetic energy is 34% O2, 33% O3, 18% Mo and 12% Ti.", "Where the gap without exact exchange is narrow or closed, as it is here, HSE06's electronic permittivity can be far off.", "For comparison, the crystal was relaxed again and calculated wholly in PBEsol, with a U of 4.38 eV on Mo and 2.4 eV on V. Its volume there is 0.9% smaller. Its gap on the k-mesh is then 0.54 eV. That gives a mean electronic permittivity of 11.90 and no firm static one, with the lowest vibration at 243i cm⁻¹. That relaxation, and any run in PBEsol with phonons or Berry phases, count in this record's times, but not in its values."]}, "run_times": {"this_property": ["r²SCAN+U finite-difference Γ-point phonons with their ground state (18 atoms, 192 k-points, spin-polarised): 12 min on 16 vCPUs (AMD EPYC).", "r²SCAN+U single point with Berry-phase polarisation, 22 runs (18 atoms, 256 k-points, spin-polarised): 14 to 93 s each on 16 vCPUs, summing to 16 min.", "HSE06 single point (18 atoms, 75 k-points, spin-polarised): 4.0 min on 16 vCPUs (AMD EPYC).", "HSE06 DFPT permittivity and Born charges with their ground state (18 atoms, 75 k-points, further k-points of its own for the field's response, spin-polarised): 4.4 min on 32 vCPUs (AMD EPYC).", "PBEsol+U single point, 5 runs (18 atoms, spin-polarised): from 34 s (32 k-points, light settings) to 1.9 min (192 k-points) on 4 vCPUs (Intel Xeon), summing to 5.4 min.", "PBEsol+U single point (18 atoms, 256 k-points, spin-polarised): 18 s on 16 vCPUs (AMD EPYC).", "PBEsol+U search for the lowest filling of the orbitals, 2 runs (18 atoms, 18 k-points, spin-polarised, light settings): 29 to 62 s each on 4 vCPUs.", "PBEsol+U relaxation (18 atoms, 100 k-points, spin-polarised, 7 steps): 21 s on 16 vCPUs (AMD EPYC).", "PBEsol+U single point with band energies, 2 runs (18 atoms, 192 k-points, spin-polarised): 14 s (bands at 18 k-points) and 25 s (bands at 114 k-points) on 16 vCPUs (AMD EPYC).", "PBEsol+U DFPT Γ-point phonons, permittivity and Born charges with their ground state (18 atoms, 192 k-points, further k-points of its own for the field's response, spin-polarised): 5.9 min on 16 vCPUs (AMD EPYC).", "Together these used 13 vCPU-hours."]}}